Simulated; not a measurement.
{"formula": "ScMnSn", "space_group": "P-62m", "property": "electric field gradients and quadrupole couplings", "method": {"name": "r²SCAN", "program": "dft", "known_error": "In our tests on 74 crystals, none a known magnet or with a U, 83 quadrupole couplings lay typically 10% from the measured ones, but small ones can be far off, and in four salts with nearly degenerate d orbitals Fe's Mössbauer splittings were mostly 1.6 to 3 times too large."}, "notes": ["The gradients are for atoms at rest. Vzz is the tensor's principal value of largest size. A coupling is the size of eQVzz/h, for the isotope's tabulated quadrupole moment Q (Stone, IAEA, INDC(NDS)-0833, 2021). A site's number counts its element's sites in the structure's order.", "Spin–orbit coupling is left out, which can move the gradients at and beside Sn. In our tests it moved some heavy elements' by next to nothing, and Bi's in Bi₂Se₃ by over half.", "The remaining notes are on the crystal's structure and ground state.", "r²SCAN can give a metal moments that are too large, or that the real one lacks, and can choose the wrong order.", "r²SCAN's large moments on Mn made several metals' volumes over 5% too large in our tests."], "caution": "Some of these results are doubtful; see the notes after them.", "values": {"sites": {"Sc": {"Vzz_1e21_V_per_m2": -0.9, "asymmetry": 0.39, "Vzz_axis": "at right angles to c", "isotope": "45Sc", "quadrupole_coupling_size_MHz": 4.79, "highest_NQR_line_MHz": 1.01}, "Mn": {"Vzz_1e21_V_per_m2": 2.15, "asymmetry": 0.9, "isotope": "55Mn", "quadrupole_coupling_size_MHz": 17.1, "highest_NQR_line_MHz": 4.6}, "Sn1": {"Vzz_1e21_V_per_m2": -7.2, "asymmetry": 0.05}, "Sn2": {"Vzz_1e21_V_per_m2": -4.01, "asymmetry": 0.79}}}, "structure": {"cell": {"a": 7.042, "c": 4.302}, "sites": [["Sc", "3f", 0.429, 0, 0], ["Mn", "3g", 0.763, 0, 0.5], ["Sn", "1a", 0, 0, 0], ["Sn", "2d", "1/3", "2/3", 0.5]], "relaxed_in": "r²SCAN", "starting_structure": "a calculated one from the Open Quantum Materials Database"}, "ground_state": {"method": "r²SCAN", "program": "dft", "energy_above_hull_meV_per_atom": 8, "magnetic_order": "antiferromagnetic"}, "notes_on_the_results": {"notes": ["At Mn, Sn1 and Sn2, a coarser mesh of k-points may change the gradient by up to a quarter, or by 0.04 × 10²¹ V/m² where it is small.", "The gradients are those of the magnetic state, whose order, uneven filling of the orbitals or slight distortion can give a site a gradient or an asymmetry that the structure's symmetry forbids. Where it makes a site's atoms differ, the largest is given. Vzz runs from −0.90 to −0.34 at Sc, from −2.12 to +2.15 at Mn and from −4.01 to +3.42 at Sn2. An NQR line leaves out the hyperfine field of that order, which would split it.", "Where the asymmetry is near 1, Vzz's sign and axis say little.", "The remaining notes are on the crystal's structure and ground state.", "The crystal lies 8 meV per atom above another structure of this formula, one built by analogy with a form of ScNiSn, in space group Pnma.", "A non-collinear magnetic order, of which none was calculated, is likely to be lower.", "In its magnetic order, a distortion strains the crystal by up to 0.4% and shifts atoms by up to 0.05 Å, which is averaged out in the structure that is given."]}, "run_times": {"this_property": ["r²SCAN single point with electric field gradients, 2 runs (18 atoms, spin-polarised): 2.8 min (240 k-points) and 7.0 min (504 k-points) on 16 vCPUs (Intel Xeon)."]}}